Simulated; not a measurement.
{"formula": "Ag(O2)F", "space_group": "Cmcm", "property": "Bader charges", "method": {"name": "r²SCAN+rVV10, with Bader's analysis of the density", "program": "our DFT code", "known_error": "In our tests on over 100 crystals, our DFT code's and VASP's mean charges of an element differed by 0.01 e in the median, and by about 0.3 e at most, in perchlorates, where our DFT code's match a calculation with all the electrons."}, "notes": ["A Bader charge is not an oxidation state: in a salt it's usually smaller, and in an alloy it also counts how the atoms share the space.", "Our own script averages the atoms' charges, and gives any maximum of the density on a bond between two like atoms of a non-metal or metalloid to those atoms.", "The remaining notes are on the crystal's structure and ground state.", "Where the moments lie on non-metals, the gap in r²SCAN+rVV10 can be far narrower than a hybrid functional's.", "r²SCAN+rVV10 can choose the wrong magnetic order, or give one to a crystal that really has none."], "caution": "The crystal's structure or ground state is in some doubt; see the notes after the results.", "values": {"mean_charges_e": {"Ag": 0.84, "O": -0.06, "F": -0.72}, "mean_basin_volumes_Å3": {"Ag": 17.8, "O": 11.0, "F": 12.0}}, "structure": {"cell": {"a": 4.219, "b": 11.261, "c": 4.365}, "sites": [["Ag", "4c", 0, 0.166, 0.25], ["O", "8g", 0.1441, 0.4435, 0.25], ["F", "4c", 0, 0.7129, 0.25]], "relaxed_in": "r²SCAN+rVV10", "starting_structure": "a calculated one from the Materials Project"}, "ground_state": {"method": "r²SCAN+rVV10", "program": "our DFT code", "energy_above_hull_meV_per_atom": 70, "magnetic_order": "antiferromagnetic"}, "notes_on_the_results": {"notes": ["The remaining notes are on the crystal's structure and ground state.", "The crystal's relaxation moved far from the starting structure.", "The crystal's relaxation began in space group C2/m with 8 atoms in the primitive cell, and ended within 0.03 Å of the higher symmetry of space group Cmcm."]}, "run_times": {"this_property": ["Our DFT code, r²SCAN+rVV10 single point with Bader charges (16 atoms, 192 k-points, spin-polarised): 30 s on 16 vCPUs (AMD EPYC)."]}}